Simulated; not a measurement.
{"formula": "Sr2Ca3Ag2", "space_group": "C2/m", "property": "surface energy and work function", "of": {"face": "(1 0 0)", "termination": "half a plane of Ca, with Ca at 1.50 Å and SrAg at 1.92 Å beneath it as cut"}, "method": {"name": "r²SCAN on a slab", "program": "dft", "known_error": "In our r²SCAN tests, work functions were 0.2 eV too low on average and up to 0.7 (37 faces of 16 crystals), and five elements' mean surface energies within 21% of measurement; compounds' are untested."}, "notes": ["The surface stress is rough: in our test on one face of a metal, it went from 0.8 to 1.9 N/m with the mesh and the thickness.", "The cut leaves half of one plane on each side, and a face that ends in a whole plane can have very different values.", "The cut breaks 14.2 Sr–Ca (4.05 to 4.09 Å), 4.7 Ca–Ag (3.18 Å), 4.7 Ca–Ca (3.85 to 4.04 Å) and 4.7 Sr–Ag (4.13 Å) bonds per nm², for the two new faces together.", "The slab is bare and stoichiometric. A learned potential (PET-OMat) chose its cut and starting positions, from which r²SCAN relaxed it. A reconstruction may have been missed, and no other thickness was tried."], "structure": {"cell": {"a": 13.303, "b": 4.312, "c": 9.798, "beta": 115.07}, "sites": [["Sr", "4i", 0.3414, 0, 0.1994], ["Ca", "2a", 0, 0, 0], ["Ca", "4i", 0.1244, 0, 0.4332], ["Ag", "4i", 0.3401, 0, 0.7732]], "relaxed_in": "r²SCAN", "starting_structure": "a calculated one from the Alexandria database", "slab": {"atoms": 42, "thickness_A": 18.1, "surface_cell": {"a": 4.31, "b": 19.6, "gamma": 90.0}}}, "values": {"surface_energy_J_per_m2": 0.48, "work_function_eV": 2.77, "tensile_surface_stress_averaged_over_directions_N_per_m": 0.4, "outer_atoms_move_out_from_slab_middle_A": {"Ca": -0.22}}, "ground_state": {"method": "r²SCAN", "program": "dft", "energy_above_hull_meV_per_atom": 18, "magnetic_order": "none"}, "notes_on_the_results": {"notes": ["Another cut of this face gives 0.5 J/m², as the mean of its two sides."]}, "run_times": {"this_property": ["The learned potential PET-OMat, first guess at the structure, which DFT may not use (7 atoms): 10 s on 4 vCPUs (AMD EPYC).", "The learned potential PET-OMat, screening and relaxations of candidate slabs, 3 runs (at most 112 atoms): from 20 s (1 face) to 2.5 min (14 faces) on 16 vCPUs (AMD EPYC), summing to 3.7 min.", "r²SCAN relaxation in a fixed cell, 6 runs (cell with vacuum): from 31 s (28 atoms, 27 k-points, 4 steps) to 64 s (42 atoms, 18 k-points, 4 steps) on 16 vCPUs, summing to 4.9 min.", "r²SCAN single point, 11 runs: from 18 s (7 atoms, 858 k-points) to 99 s (21 atoms, 78 k-points, cell with vacuum) on 16 vCPUs, summing to 10 min.", "Together these used 5.1 vCPU-hours.", "These runs were for 6 cuts of its faces together."]}}